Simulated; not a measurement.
{"material": "amorphous Sn₆₃Zn₂₆In₁₁ oxide", "nominal_atomic_percent": {"In": 4.1, "O": 62.76, "Sn": 23.46, "Zn": 9.68}, "how_its_cells_were_made": "The learned potential PET-MAD-S 1.6 cooled 6 melts of about 100 atoms (starting temperature 3300 to 3900 K) at 73 to 85 K/ps, with its pressure corrected to DFT's, to 45% of their starting temperature, and then to 300 K in a few ps. VASP, in r²SCAN+rVV10 without spin, then relaxed each glass's atoms and volume at 0 K. Springs kept the hot anions from pairing. So fast a quench leaves more disorder than a real glass has, and the composition may really crystallise or unmix.", "cell": "Number 2 of 6. One cell's values scatter about the glass's.", "atoms_in_the_cell": {"In": 4, "O": 64, "Sn": 24, "Zn": 10}, "structure": {"method": "A learned potential's quench, last relaxed in r²SCAN+rVV10 by our DFT code.", "cubic_cell_side_angstrom": 10.826, "positions_angstrom": {"In": [[8.98, 0.27, 6.49], [1.76, 8.04, 9.94], [6.58, 5.07, 7.45], [8.99, 7.7, 8.03]], "O": [[6.94, 8.39, 7.76], [8.72, 9.17, 1.57], [1.88, 9.79, 8.69], [1.47, 0.98, 2.61], [7.02, 7.58, 3.86], [0.18, 6.28, 5.22], [5.4, 7.95, 1.41], [9.82, 0.81, 10.71], [1.81, 2.79, 4.81], [0.22, 7.46, 8.24], [9.6, 2.44, 7.52], [4.06, 10.42, 3.09], [10.21, 9.45, 4.51], [7.62, 9.95, 5.07], [2.15, 10.6, 5.02], [5.01, 9.36, 5.49], [1.87, 8.48, 3.07], [8.96, 9.87, 8.45], [8.06, 3.68, 9.98], [0.27, 3.86, 9.93], [10.3, 3.16, 1.81], [3.66, 5.97, 0.84], [7.58, 4.82, 5.59], [8.5, 5.62, 8.06], [9.66, 5.52, 0.77], [0.12, 0.21, 7.27], [5.88, 3.22, 8.26], [4.95, 3.92, 0.1], [7.26, 0.88, 9.9], [7.08, 2.45, 1.2], [10.09, 1.39, 5.03], [1.0, 6.73, 0.73], [7.04, 0.65, 7.09], [4.03, 7.17, 3.8], [4.74, 10.32, 8.31], [3.29, 9.29, 0.15], [2.75, 6.7, 8.75], [4.7, 0.8, 0.28], [8.56, 7.49, 10.18], [6.62, 10.69, 2.13], [2.07, 8.11, 5.99], [1.5, 1.06, 10.15], [2.0, 4.98, 2.64], [6.9, 5.87, 1.14], [7.18, 2.0, 4.22], [9.62, 7.16, 3.03], [3.87, 1.91, 9.08], [9.26, 0.81, 2.55], [2.3, 3.55, 0.49], [5.48, 6.59, 6.35], [5.77, 6.24, 9.25], [2.53, 5.27, 5.83], [0.38, 4.55, 7.37], [3.23, 4.23, 8.44], [4.34, 1.46, 5.56], [8.6, 7.45, 5.87], [5.02, 4.03, 5.96], [10.16, 3.94, 4.72], [0.09, 9.06, 10.66], [5.08, 4.85, 3.33], [2.0, 2.22, 7.42], [8.18, 4.34, 3.09], [4.18, 2.4, 2.75], [6.43, 9.35, 10.44]], "Sn": [[0.63, 4.65, 1.03], [10.75, 10.58, 9.26], [3.32, 9.0, 4.44], [9.55, 4.07, 8.65], [8.1, 4.28, 1.06], [6.6, 8.18, 5.79], [1.98, 2.88, 9.37], [6.63, 7.39, 10.68], [2.96, 1.32, 3.95], [4.11, 2.68, 7.17], [8.16, 0.33, 0.9], [9.88, 7.59, 0.88], [4.03, 5.48, 9.75], [5.95, 2.37, 10.13], [3.39, 10.82, 9.64], [0.37, 2.68, 6.27], [9.06, 5.78, 4.7], [4.27, 5.68, 5.09], [1.37, 6.38, 7.03], [3.8, 4.13, 1.81], [6.7, 10.21, 8.61], [9.13, 2.54, 3.59], [8.53, 8.93, 3.57], [4.93, 9.88, 1.3]], "Zn": [[5.94, 0.35, 5.51], [6.44, 3.74, 4.49], [5.85, 6.6, 2.69], [1.58, 9.86, 6.75], [0.37, 1.43, 1.14], [0.54, 7.91, 4.32], [1.23, 4.67, 4.38], [2.58, 7.04, 2.09], [6.0, 1.64, 2.69], [0.3, 0.07, 3.75]]}}, "density": {"method": "The volume that VASP's r²SCAN+rVV10 gave after the learned potential's quench.", "known_error": "It was 4% from the measured density (root mean square) in 45 oxide glasses and dense films.", "g_per_cm3": 6.53}, "thermal_conductivity": {"method": "Calculated by the harmonic theory of Allen and Feldman, in r²SCAN+rVV10 without spin, by our plane-wave PAW DFT code. That relaxed the cell's atoms again at its volume, to 0.003 eV/Å, and found its force constants by perturbation theory, at 500 eV and Γ. They were interpolated to 4×4×4 wavevectors, with the long-ranged forces of the Born charges. A mode's diffusivity sums its couplings to the others by the heat flux, and we gave that sum's delta function a Gaussian's standard deviation of 1 meV, which is four spacings of the lower half of the modes. The modes have Bose–Einstein statistics, and the structure is frozen at every temperature. Anharmonicity, the long free paths of sound waves, any electrons' heat and a film's interfaces are left out.", "known_error": "It usually reads low, and it failed its check on films. For about 55 bulk oxide glasses at room temperature, it gave a median 0.8 of the measured value, and 0.65 to 1.1 for eight in ten. About a quarter of those were measured as diffusivities, which we multiplied by our own heat capacities. For 19 oxide and nitride films the median was 0.8 too, but that range was 0.5 to 1.6, and it predicted the changes between one laboratory's films no better than assuming none. In–Zn and In–Ga–Zn oxides read 0.45 to 0.75, and no oxide of Hf or Zr could be checked. Other temperatures are nearly unchecked, and the cold values can be much lower still, as Si₃N₄'s was at 100 K.", "at_300_k_w_per_m_k": 0.836, "along_x_y_and_z_at_300_k_w_per_m_k": [0.838, 0.846, 0.823], "by_temperature_w_per_m_k": {"100 K": 0.456, "150 K": 0.604, "200 K": 0.709, "250 K": 0.783, "300 K": 0.836, "400 K": 0.899, "500 K": 0.934, "600 K": 0.955}}, "dielectric_response": {"method": "Perturbation theory in r²SCAN+rVV10 by our DFT code, on a shifted 2×2×2 mesh, with the ions' part from the harmonic modes at Γ. One soft mode can dominate that part in a cell.", "known_error": "These weren't themselves checked against measurements. In 356 oxide cells both constants were a median 2% above those of a method in VASP, whose static constant erred by about 25% against measured oxides. That one was 1.6 to 1.8 times too high for five of nine films with much La or Zr, and only 0.4 to 0.6 of the four highest measured constants, those of Nb₂O₅, SrTa₂O₆, LaLuO₃ and a bismuth borate.", "electronic_dielectric_constant": 4.39, "static_dielectric_constant": 16.5, "mean_born_charges_e": {"In": 3.41, "O": -2.09, "Sn": 4.1, "Zn": 2.19}}, "run_times": ["r²SCAN+rVV10 relaxation, perturbation theory with a field and Allen–Feldman sums in our DFT code (102 atoms): 678 s on 16 vCPUs (AMD EPYC)."]}